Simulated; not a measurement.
{"formula": "Li4TiOsO6", "space_group": "C2", "property": "refractive index and optical absorption", "method": {"name": "r²SCAN by independent particles, moved to HSE06's gap, without excitons, local fields, phonons or spin–orbit coupling", "program": "dft", "known_error": "We have no test on magnets, and in our tests on 54 other crystals with direct gaps over 1.2 eV, it missed the refractive index measured below the gap by 3% on average."}, "notes": ["In a magnet one shift for all transitions is crude, and those within an ion's own shell, which colour many such crystals, are missing. If p, d or f levels of Os form a band edge, spin–orbit coupling mixes them, which can brighten a weak or forbidden transition, though not one that parity forbids, and can shrink the spread between polarisations.", "Spin–orbit coupling, which is left out, may change the gap and this spectrum.", "The onsets share the error of HSE06's gap. In our one test on a magnet of a 4d or 5d metal HSE06's gap was about 2 eV wider than the measured one, and in 44 magnetic insulators of 3d metals it missed by 0.7 eV on average.", "The remaining notes are on the crystal's structure and ground state.", "With spin–orbit coupling a gap in r²SCAN is usually too narrow, so it needn't be nearer the real one than the gap without.", "The magnetic orders were compared without spin–orbit coupling, which is strong on Os, and can change which is lowest.", "r²SCAN can choose the wrong magnetic order, or give one to a crystal that really has none."], "caution": "The crystal's structure or ground state is in some doubt; see the notes after the results.", "values": {"refractive_index_at_long_wavelengths": 2.25, "electronic_permittivity": 5.08, "refractive_index_at_589_nm": 2.42, "refractive_index_at_589_nm_by_polarisation": {"at 36° from c": 2.15, "at 20° from a": 2.44, "at 11° from b": 2.65}, "birefringence_at_long_wavelengths": 0.342, "birefringence_at_589_nm": 0.506, "abbe_number": null, "onset_of_direct_absorption_at_1_per_μm_eV": 2.31, "onset_above_band_gap_eV": 0.13, "onset_of_direct_absorption_at_10_per_μm_eV": 2.81, "direct_absorption_at_589_nm_per_μm": 0, "efficiency_of_an_ideal_solar_cell_0.5_μm_thick_by_direct_absorption_percent": 14.4}, "structure": {"cell": {"a": 5.083, "b": 8.584, "c": 5.147, "beta": 108.74}, "sites": [["Li", "2a", 0, 0, 0], ["Li", "2a", 0, 0.323, 0], ["Li", "2a", 0, 0.6601, 0], ["Li", "2b", 0, 0.1593, 0.5], ["Ti", "2b", 0, 0.8092, 0.5], ["Os", "2b", 0, 0.5022, 0.5], ["O", "4c", 0.2423, 0.8345, 0.2751], ["O", "4c", 0.2455, 0.4882, 0.2752], ["O", "4c", 0.2447, 0.6636, 0.7544]], "relaxed_in": "r²SCAN", "starting_structure": "a calculated one from the Open Quantum Materials Database"}, "ground_state": {"method": "r²SCAN", "program": "dft", "energy_above_hull_meV_per_atom": 41, "magnetic_order": "antiferromagnetic"}, "notes_on_the_results": {"notes": ["Every transition is moved up by 1.13 eV, which makes the least direct gap 2.31 eV, as in HSE06. The band gap in HSE06 is 2.18 eV, and without phonons nothing is absorbed between the two.", "The transition across r²SCAN's least direct gap is weak: its Kane energy 2|p|²/m is 0.03 eV, as a mean over polarisations. No transition at that point up to 3.0 eV higher has a mean Kane energy of 1 eV.", "Some polarisation reaches 1 per μm at 2.31 eV, and at 2.67 eV all of them do, a spread of 0.37 eV. The first polarisation lies at 31° from b and the last at 49° from a, 84° apart.", "Up to 9 eV, the mean ε₂, smoothed by 0.1 eV, has peaks of 1.6 at 2.9 eV, 5.0 at 4.0 eV, 3.9 at 6.1 eV and 8.4 at 8.8 eV.", "The mean index rises by 0.0779 from 656 to 486 nm, for an Abbe number of 18.3, which doesn't count, since the crystal absorbs at or near those wavelengths.", "Sunlight (AM1.5G) offers 11.0 mA/cm² above the band gap of 2.18 eV, of which a film 500 nm thick on a mirror, with no reflection at its front, absorbs 8.4 by direct transitions. With only the radiative loss of a perfect absorber with that gap, a film's efficiency would be 14.4%.", "The remaining notes are on the crystal's structure and ground state.", "Without a U, the gap in r²SCAN of a compound with moments on an open d shell can be several times too narrow.", "By the formula's charges, its Os has four 5d electrons, and in an octahedron spin–orbit coupling usually leaves such an ion with no moment (J = 0). So the real crystal may well have no moments on Os, and no order of them. In our tests K₂OsBr₆ and Ba₂YIrO₆ kept their moments even with the coupling, though both are really non-magnetic (Warzanowski et al., doi:10.1103/PhysRevB.108.125120, 2023; and Hammerath et al., arXiv:1707.06027, 2017)."]}, "run_times": {"this_property": ["HSE06 single point with band energies (24 atoms, 32 k-points, bands at 1 k-point, spin-polarised): 65 s on 16 vCPUs (Intel Xeon).", "r²SCAN single point with independent-particle optics (24 atoms, 224 k-points, 151 bands, k·p interpolation between the k-points, spin-polarised): 83 s on 16 vCPUs (AMD EPYC).", "r²SCAN single point with independent-particle optics (24 atoms, 224 k-points, 1 k-point for the optics, 49 empty bands, spin-polarised): 81 s on 16 vCPUs (AMD EPYC).", "Together these used 61 vCPU-minutes."]}}